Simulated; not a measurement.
{"formula": "CuSeO3·2H2O", "space_group": "P2_12_12_1", "property": "band gap", "method": {"name": "HSE06, without phonons or spin–orbit coupling", "program": "dft", "known_error": "In our tests on nine magnetic oxides of copper, HSE06's gap was always wider than the measured one, by 1.4 eV on average."}, "notes": ["HSE06's band edges were sought on its k-mesh, at points where the ground state's bands lie at or near their edges, and where its own levels pointed to a narrower gap. So a place that symmetry doesn't fix is usually taken from those bands, and is only rough.", "Excitations within a partly filled d shell can absorb light far below this gap.", "Coordinates of k are in the reciprocal axes of the conventional cell.", "The remaining notes are on the crystal's structure and ground state.", "r²SCAN can choose the wrong magnetic order, or give one to a crystal that really has none."], "values": {"band_gap_eV": 4.14, "gap_type": "indirect, but nearly direct", "valence_top_at": "zone-boundary point k = (0.5, 0.5, 0)", "conduction_bottom_at": "zone-boundary point k = (0.5, 0, 0)", "least_direct_gap_eV": 4.17, "least_direct_gap_at": "near k = (0.5, 0.33, 0)", "sizes_of_the_largest_moments_within_atomic_spheres_μB": {"Cu": 0.77}}, "structure": {"cell": {"a": 6.604, "b": 7.367, "c": 9.175}, "sites": [["Cu", "4a", 0.2275, 0.0381, 0.0971], ["H", "4a", 0.0103, 0.449, 0.1576], ["H", "4a", 0.0691, 0.6476, 0.1809], ["H", "4a", 0.121, 0.3158, 0.9439], ["H", "4a", 0.1904, 0.624, 0.541], ["Se", "4a", 0.0223, 0.7911, 0.8597], ["O", "4a", 0.0018, 0.9793, 0.9685], ["O", "4a", 0.019, 0.8915, 0.6903], ["O", "4a", 0.0463, 0.064, 0.3102], ["O", "4a", 0.188, 0.2958, 0.0399], ["O", "4a", 0.223, 0.2176, 0.6382]], "relaxed_in": "r²SCAN", "starting_structure": "a measured one from the Crystallography Open Database"}, "ground_state": {"method": "r²SCAN", "program": "dft", "energy_above_hull_meV_per_atom": 0, "band_gap_eV": 1.76, "magnetic_order": "antiferromagnetic"}, "run_times": {"this_property": ["HSE06 single point with band energies (44 atoms, 24 k-points, bands at 7 k-points, spin-polarised): 4.7 min on 16 vCPUs (AMD EPYC)."]}}